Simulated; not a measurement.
{"material": "Mg(0001) on B-ended Ta₂B(001) (CuAl₂ structure)", "family": "metal films on borides", "design": {"metal": "Mg(0001)", "substrate": "Ta2B(001):B"}, "interface": "Mg(0001) on B-ended Ta₂B(001) (CuAl₂ structure)", "metal_structure": "hcp", "model": "A clean film on a clean face, at 0 K. It is strained to a common cell with at least six of its atoms to a layer, and never to a smaller one or a multiple of that, even where the two lattices match, so it usually meets the face at many different sites. The work of adhesion is the work to part them, or twice the metal's surface energy if that is less. The contact angle follows from it by the Young–Dupré equation.", "method": "r²SCAN+rVV10 with PAW at 450 eV, in the DFT code. The learned potential PET-MAD searched for the face's reconstruction and the film's placing, and DFT relaxed the lowest that it found, with the ceramic's lower half held and the film's outer layers rigid. There is no dipole correction. Each material's crystal and surface energy, and an insulator's band edges, were calculated once beforehand, and aren't among this design's timed runs.", "check_against_measurements": {"summary": "The work of adhesion was compared with published wetting, mostly read at second hand (Samsonov 1973, Passerone 2006 and 2007, and others). Nearly all is of liquid drops, whose works were divided by 0.78, the median ratio of the liquids' measured tensions to the calculated surface energies. On 18 pairs, changes were 1.21 J/m² off, against 1.36 for predicting none. All 18 were calculated to wet fully, though 13 were measured at over 90°, perhaps on oxidised faces. Each value is then twice the metal's surface energy, whatever the substrate. With one disputed pair, Cu on TiB₂, the method is no better than predicting no change. The height is unchecked. Those pairs are all on TiB₂, ZrB₂ and HfB₂, so the other borides are unchecked, as are films of Sb, Bi and compounds.", "properties": {"work of adhesion": {"bar": "missed, with an error in a change of 1.21 J/m² where at most 0.45 was allowed, and 55% of signs right where 80% were needed", "least_change_taken_as_resolved": "1.3 J/m²"}}}, "known_limit": "The work to part is the strained film's, while the metal's surface energy is the unstrained one. The contact angle, the cap on the work of adhesion and any interface energy therefore mix the two, and may be biased where the strain changes the film's area by over 5%, as it does in this cell. The size of that bias wasn't calculated.", "warnings": ["This face's ending names its highest atoms, or an ionic crystal's highest cation, which needn't make up its whole outer plane."], "caution": "Some of these results are doubtful; see the notes after them.", "work_of_adhesion_J_per_m2": 1.33, "work_to_part_J_per_m2": 2.45, "work_to_part_before_sides_relax_J_per_m2": 2.81, "work_to_part_by_PET_MAD_J_per_m2": 2.27, "given_back_as_sides_relax_J_per_m2": {"film": 0.24, "ceramic": 0.12}, "contact_angle_degrees": 0, "metal_surface_energy_J_per_m2": 0.66, "ceramic_surface_energy_mean_of_both_faces_J_per_m2": 3.34, "first_layer_above_highest_ceramic_atom_angstrom": 1.68, "first_layer_to_nearest_ceramic_atom": {"Mg–Ta": {"least_angstrom": 2.82, "mean_angstrom": 2.89, "film_atoms": 14, "film_atoms_near_the_least": 14, "near_means_within_angstrom": 0.35}, "Mg–B": {"least_angstrom": 2.32, "mean_angstrom": 2.57, "film_atoms": 14, "film_atoms_near_the_least": 10, "near_means_within_angstrom": 0.35}}, "in_the_top_angstrom_of_a_cell_of_the_bare_face": "2 B and 4 Ta", "area_angstrom2": 133.4, "film_principal_strains": [0.0473, 0.0365], "angle_as_laid_between_film_shortest_in_plane_bond_and_face_shortest_repeat_degrees": 0.0, "k_mesh": [5, 1, 1], "crystals": ["Ta₂B is indexed in I4/mcm, with a = 5.775 Å, c = 4.853 Å, as DFT relaxed it. It started from the Crystallography Open Database's entry 1511330, which PET-MAD relaxed first."], "structure_relaxed_by_PET_MAD": {"cell_angstrom": [[5.775, 0.0, 0.0], [0.0, 23.101, 0.0], [0.0, 0.0, 28.488]], "elements": ["Ta", "Ta", "Ta", "Ta", "Ta", "Ta", "Ta", "Ta", "Ta", "Ta", "Ta", "Ta", "Ta", "Ta", "Ta", "Ta", "B", "B", "B", "B", "B", "B", "B", "B", "Ta", "Ta", "Ta", "Ta", "Ta", "Ta", "Ta", "Ta", "Ta", "Ta", "Ta", "Ta", "Ta", "Ta", "Ta", "Ta", "B", "B", "B", "B", "B", "B", "B", "B", "Ta", "Ta", "Ta", "Ta", "Ta", "Ta", "Ta", "Ta", "Ta", "Ta", "Ta", "Ta", "Ta", "Ta", "Ta", "Ta", "B", "B", "B", "B", "B", "B", "B", "B", "Ta", "Ta", "Ta", "Ta", "Ta", "Ta", "Ta", "Ta", "Ta", "Ta", "Ta", "Ta", "Ta", "Ta", "Ta", "Ta", "B", "B", "B", "B", "B", "B", "B", "B", "Mg", "Mg", "Mg", "Mg", "Mg", "Mg", "Mg", "Mg", "Mg", "Mg", "Mg", "Mg", "Mg", "Mg", "Mg", "Mg", "Mg", "Mg", "Mg", "Mg", "Mg", "Mg", "Mg", "Mg", "Mg", "Mg", "Mg", "Mg", "Mg", "Mg", "Mg", "Mg", "Mg", "Mg", "Mg", "Mg", "Mg", "Mg", "Mg", "Mg", "Mg", "Mg", "Mg", "Mg", "Mg", "Mg", "Mg", "Mg", "Mg", "Mg", "Mg", "Mg", "Mg", "Mg", "Mg", "Mg"], "positions_angstrom": [[4.829, 1.934, 5.5], [4.829, 7.709, 5.5], [4.829, 13.484, 5.5], [4.829, 19.26, 5.5], [0.947, 3.842, 5.5], [0.947, 9.617, 5.5], [0.947, 15.392, 5.5], [0.947, 21.167, 5.5], [1.934, 0.948, 5.5], [1.934, 6.723, 5.5], [1.934, 12.498, 5.5], [1.934, 18.273, 5.5], [3.841, 4.83, 5.501], [3.841, 10.606, 5.501], [3.841, 16.381, 5.501], [3.841, 22.156, 5.501], [2.888, 2.888, 6.632], [2.888, 8.663, 6.632], [2.888, 14.438, 6.632], [2.888, 20.214, 6.632], [0.0, 0.001, 6.638], [0.0, 5.776, 6.638], [0.0, 11.551, 6.638], [0.0, 17.326, 6.638], [1.92, 4.808, 7.89], [1.92, 10.583, 7.89], [1.92, 16.358, 7.89], [1.92, 22.134, 7.89], [4.807, 3.856, 7.889], [4.807, 9.631, 7.889], [4.807, 15.406, 7.889], [4.807, 21.181, 7.889], [3.855, 0.968, 7.889], [3.855, 6.743, 7.889], [3.855, 12.519, 7.889], [3.855, 18.294, 7.889], [0.968, 1.92, 7.89], [0.968, 7.696, 7.89], [0.968, 13.471, 7.89], [0.968, 19.246, 7.89], [0.0, 0.0, 9.082], [0.0, 5.775, 9.082], [0.0, 11.55, 9.082], [0.0, 17.326, 9.082], [2.888, 2.888, 9.082], [2.888, 8.663, 9.082], [2.888, 14.438, 9.082], [2.888, 20.213, 9.082], [4.781, 1.918, 10.336], [4.811, 7.696, 10.342], [4.808, 13.462, 10.364], [4.8, 19.236, 10.341], [0.951, 3.86, 10.328], [0.991, 9.644, 10.362], [0.989, 15.413, 10.36], [0.969, 21.188, 10.333], [1.892, 0.971, 10.336], [1.912, 6.756, 10.342], [1.919, 12.529, 10.364], [1.922, 18.296, 10.343], [3.857, 4.804, 10.333], [3.876, 10.579, 10.362], [3.879, 16.346, 10.362], [3.839, 22.132, 10.329], [2.852, 2.882, 11.603], [2.909, 8.654, 11.669], [2.911, 14.442, 11.693], [2.885, 20.219, 11.631], [5.739, 0.007, 11.607], [5.772, 5.77, 11.632], [5.798, 11.548, 11.695], [5.797, 17.335, 11.669], [1.884, 4.791, 12.749], [1.951, 10.567, 12.834], [1.968, 16.395, 12.79], [1.865, 22.126, 12.812], [4.753, 3.863, 12.811], [4.856, 9.595, 12.792], [4.838, 15.423, 12.833], [4.771, 21.2, 12.75], [3.806, 0.98, 12.782], [3.849, 6.705, 12.749], [3.867, 12.507, 12.82], [3.889, 18.33, 12.825], [0.918, 1.912, 12.782], [1.0, 7.662, 12.828], [0.979, 13.485, 12.822], [0.96, 19.286, 12.75], [5.708, -0.01, 13.455], [5.764, 5.757, 13.584], [5.797, 11.542, 13.587], [5.834, 17.36, 13.574], [2.819, 2.896, 13.449], [2.946, 8.627, 13.571], [2.91, 14.447, 13.586], [2.875, 20.23, 13.58], [4.258, 10.681, 15.367], [7.2, 9.25, 15.396], [4.64, 13.721, 15.332], [7.529, 12.267, 15.335], [4.305, 16.736, 15.392], [7.14, 15.312, 15.363], [4.977, 19.754, 15.262], [7.709, 18.435, 15.265], [6.676, 23.551, 15.46], [9.446, 22.36, 15.252], [6.542, 26.741, 15.25], [9.544, 25.55, 15.462], [4.82, 30.662, 15.265], [7.868, 29.332, 15.264], [5.548, 12.171, 17.88], [8.39, 10.602, 17.932], [5.503, 15.404, 17.93], [8.436, 13.835, 17.879], [5.595, 18.618, 17.897], [8.403, 17.06, 17.917], [5.495, 21.955, 17.834], [8.422, 20.398, 17.713], [5.57, 25.356, 17.898], [8.459, 23.748, 17.903], [5.533, 28.709, 17.714], [8.378, 27.153, 17.834], [5.512, 8.947, 17.918], [8.479, 30.487, 17.895], [4.55, 10.534, 20.425], [7.438, 8.884, 20.425], [4.55, 13.834, 20.425], [7.438, 12.184, 20.425], [4.55, 17.134, 20.425], [7.438, 15.484, 20.425], [4.55, 20.434, 20.425], [7.438, 18.784, 20.425], [4.55, 23.734, 20.425], [7.438, 22.084, 20.425], [4.55, 27.034, 20.425], [7.438, 25.384, 20.425], [4.55, 30.334, 20.425], [7.438, 28.684, 20.425], [5.513, 12.184, 22.988], [8.401, 10.534, 22.988], [5.513, 15.484, 22.988], [8.401, 13.834, 22.988], [5.513, 18.784, 22.988], [8.401, 17.134, 22.988], [5.513, 22.084, 22.988], [8.401, 20.434, 22.988], [5.513, 25.384, 22.988], [8.401, 23.734, 22.988], [5.513, 28.684, 22.988], [8.401, 27.034, 22.988], [5.513, 8.884, 22.988], [8.401, 30.334, 22.988]]}, "structure_relaxed_by_DFT": {"cell_angstrom": [[5.775, 0.0, 0.0], [0.0, 23.101, 0.0], [0.0, 0.0, 28.488]], "elements": ["Ta", "Ta", "Ta", "Ta", "Ta", "Ta", "Ta", "Ta", "Ta", "Ta", "Ta", "Ta", "Ta", "Ta", "Ta", "Ta", "B", "B", "B", "B", "B", "B", "B", "B", "Ta", "Ta", "Ta", "Ta", "Ta", "Ta", "Ta", "Ta", "Ta", "Ta", "Ta", "Ta", "Ta", "Ta", "Ta", "Ta", "B", "B", "B", "B", "B", "B", "B", "B", "Ta", "Ta", "Ta", "Ta", "Ta", "Ta", "Ta", "Ta", "Ta", "Ta", "Ta", "Ta", "Ta", "Ta", "Ta", "Ta", "B", "B", "B", "B", "B", "B", "B", "B", "Ta", "Ta", "Ta", "Ta", "Ta", "Ta", "Ta", "Ta", "Ta", "Ta", "Ta", "Ta", "Ta", "Ta", "Ta", "Ta", "B", "B", "B", "B", "B", "B", "B", "B", "Mg", "Mg", "Mg", "Mg", "Mg", "Mg", "Mg", "Mg", "Mg", "Mg", "Mg", "Mg", "Mg", "Mg", "Mg", "Mg", "Mg", "Mg", "Mg", "Mg", "Mg", "Mg", "Mg", "Mg", "Mg", "Mg", "Mg", "Mg", "Mg", "Mg", "Mg", "Mg", "Mg", "Mg", "Mg", "Mg", "Mg", "Mg", "Mg", "Mg", "Mg", "Mg", "Mg", "Mg", "Mg", "Mg", "Mg", "Mg", "Mg", "Mg", "Mg", "Mg", "Mg", "Mg", "Mg", "Mg"], "positions_angstrom": [[4.829, 1.934, 5.5], [4.829, 7.709, 5.5], [4.829, 13.484, 5.5], [4.829, 19.26, 5.5], [0.947, 3.842, 5.5], [0.947, 9.617, 5.5], [0.947, 15.392, 5.5], [0.947, 21.167, 5.5], [1.934, 0.948, 5.5], [1.934, 6.723, 5.5], [1.934, 12.498, 5.5], [1.934, 18.273, 5.5], [3.841, 4.83, 5.501], [3.841, 10.606, 5.501], [3.841, 16.381, 5.501], [3.841, 22.156, 5.501], [2.888, 2.888, 6.632], [2.888, 8.663, 6.632], [2.888, 14.438, 6.632], [2.888, 20.214, 6.632], [0.0, 0.001, 6.638], [0.0, 5.776, 6.638], [0.0, 11.551, 6.638], [0.0, 17.326, 6.638], [1.92, 4.808, 7.89], [1.92, 10.583, 7.89], [1.92, 16.358, 7.89], [1.92, 22.134, 7.89], [4.807, 3.856, 7.889], [4.807, 9.631, 7.889], [4.807, 15.406, 7.889], [4.807, 21.181, 7.889], [3.855, 0.968, 7.889], [3.855, 6.743, 7.889], [3.855, 12.519, 7.889], [3.855, 18.294, 7.889], [0.968, 1.92, 7.89], [0.968, 7.696, 7.89], [0.968, 13.471, 7.89], [0.968, 19.246, 7.89], [0.0, 0.0, 9.082], [0.0, 5.775, 9.082], [0.0, 11.55, 9.082], [0.0, 17.326, 9.082], [2.888, 2.888, 9.082], [2.888, 8.663, 9.082], [2.888, 14.438, 9.082], [2.888, 20.213, 9.082], [4.782, 1.921, 10.31], [4.818, 7.701, 10.31], [4.817, 13.469, 10.327], [4.808, 19.241, 10.304], [0.946, 3.852, 10.301], [0.98, 9.637, 10.325], [0.98, 15.404, 10.327], [0.963, 21.184, 10.303], [1.895, 0.967, 10.31], [1.92, 6.748, 10.304], [1.929, 12.52, 10.327], [1.93, 18.288, 10.31], [3.85, 4.806, 10.303], [3.868, 10.585, 10.327], [3.868, 16.352, 10.325], [3.833, 22.138, 10.301], [2.847, 2.884, 11.538], [2.903, 8.657, 11.58], [2.91, 14.441, 11.604], [2.885, 20.215, 11.547], [5.734, 0.004, 11.538], [5.773, 5.774, 11.548], [5.797, 11.548, 11.605], [5.791, 17.332, 11.58], [1.906, 4.813, 12.679], [1.961, 10.579, 12.77], [1.97, 16.396, 12.732], [1.861, 22.122, 12.762], [4.749, 3.868, 12.762], [4.857, 9.594, 12.733], [4.848, 15.411, 12.77], [4.793, 21.177, 12.679], [3.771, 0.961, 12.719], [3.842, 6.703, 12.679], [3.857, 12.497, 12.753], [3.87, 18.303, 12.747], [0.883, 1.928, 12.719], [0.982, 7.687, 12.747], [0.97, 13.493, 12.752], [0.954, 19.287, 12.679], [5.682, -0.008, 13.415], [5.779, 5.769, 13.529], [5.797, 11.546, 13.555], [5.824, 17.364, 13.548], [2.795, 2.896, 13.417], [2.937, 8.626, 13.548], [2.909, 14.444, 13.555], [2.892, 20.221, 13.529], [4.128, 10.591, 15.265], [7.02, 9.387, 15.278], [4.698, 13.632, 15.244], [7.585, 12.362, 15.244], [4.132, 16.606, 15.277], [7.015, 15.402, 15.264], [4.942, 19.631, 15.152], [7.712, 18.488, 15.198], [6.806, 23.63, 15.375], [9.531, 22.31, 15.168], [6.648, 26.78, 15.168], [9.701, 25.459, 15.375], [4.823, 30.606, 15.198], [7.823, 29.465, 15.152], [5.552, 12.146, 17.819], [8.366, 10.611, 17.88], [5.479, 15.394, 17.88], [8.44, 13.858, 17.818], [5.604, 18.612, 17.842], [8.392, 17.075, 17.867], [5.59, 21.943, 17.748], [8.5, 20.386, 17.701], [5.667, 25.361, 17.841], [8.554, 23.744, 17.84], [5.616, 28.718, 17.703], [8.482, 27.163, 17.744], [5.502, 8.929, 17.867], [8.491, 30.494, 17.84], [4.572, 10.529, 20.399], [7.46, 8.879, 20.399], [4.572, 13.83, 20.399], [7.46, 12.18, 20.399], [4.572, 17.13, 20.399], [7.46, 15.48, 20.399], [4.572, 20.43, 20.399], [7.46, 18.78, 20.399], [4.572, 23.73, 20.399], [7.46, 22.08, 20.399], [4.572, 27.03, 20.399], [7.46, 25.38, 20.399], [4.572, 30.33, 20.399], [7.46, 28.68, 20.399], [5.535, 12.179, 22.962], [8.422, 10.529, 22.962], [5.535, 15.48, 22.962], [8.422, 13.83, 22.962], [5.535, 18.78, 22.962], [8.422, 17.13, 22.962], [5.535, 22.08, 22.962], [8.422, 20.43, 22.962], [5.535, 25.38, 22.962], [8.422, 23.73, 22.962], [5.535, 28.68, 22.962], [8.422, 27.03, 22.962], [5.535, 8.879, 22.962], [8.422, 30.33, 22.962]]}, "work_of_adhesion_is_capped": "The calculated work to part is larger than the metal's own work of cohesion, so the work of adhesion is the latter. The work to part is the interface's, and a margin of under about 0.1 J/m² doesn't settle which would break first.", "notes_on_the_results": {"warnings": ["The first layer's atoms have moved sideways against one another by 1.1 Å in rms, so that layer has turned or rearranged under the rest of the film, and the results are for that structure. In PET-MAD this placing takes 2.27 J/m² to part, against a median of 2.26 for all 16."]}, "run_times": ["search of a film's placings with PET-MAD (152 atoms): 160 s on 16 vCPUs (AMD EPYC).", "r²SCAN+rVV10 relaxation of a slab, 5 runs (56 to 152 atoms): 19 to 1,812 s each on 16 vCPUs (AMD EPYC, Intel Xeon)."]}